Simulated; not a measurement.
{"formula": "CoRuP", "space_group": "Pnma", "property": "band gap", "method": {"name": "HSE06, without phonons or spin–orbit coupling", "program": "dft", "known_error": "In our tests HSE06 closed several narrow gaps, of up to 0.3 eV, and an optical one of 0.75 eV. A zero can also be false where the real crystal has a lower symmetry."}, "notes": ["The run keeps the crystal's symmetry, so it could miss a gap that needs orbitals or charges to order.", "The remaining notes are on the crystal's structure and ground state.", "r²SCAN can give a metal moments that are too large, or that the real one lacks, and can choose the wrong order."], "values": {"band_gap_eV": 0.0}, "structure": {"cell": {"a": 5.715, "b": 3.673, "c": 6.63}, "sites": [["Co", "4c", 0.1384, 0.25, 0.0662], ["Ru", "4c", 0.0268, 0.25, 0.6653], ["P", "4c", 0.26, 0.25, 0.3799]], "relaxed_in": "r²SCAN", "starting_structure": "a guess, made by putting other elements into another crystal's structure, and relaxing or resizing it with learned potentials"}, "ground_state": {"method": "r²SCAN", "program": "dft", "energy_above_hull_meV_per_atom": 0, "band_gap_eV": 0.0, "magnetic_order": "ferromagnetic"}, "notes_on_the_results": {"notes": ["It isn't counted as a half-metal in HSE06: the minority spin has a gap of 0.27 eV, but the Fermi level lies at or beyond its upper edge."]}, "run_times": {"this_property": ["HSE06 single point with band energies (12 atoms, 108 k-points, bands at 14 k-points, spin-polarised): 67 s on 16 vCPUs (AMD EPYC).", "HSE06 single point (12 atoms, 108 k-points, spin-polarised): 43 s on 16 vCPUs (AMD EPYC).", "Together these used 29 vCPU-minutes."]}}